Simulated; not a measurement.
{"formula": "Ti2RuPt", "space_group": "P4/mmm", "property": "Mössbauer parameters", "of": {"nucleus": "99Ru"}, "method": {"name": "r²SCAN", "program": "dft", "known_error": "In our tests its isomer shifts missed 11 measured ones by 0.06 mm/s on average, of a range of 1.9."}, "notes": ["The parameters are for atoms at rest. Velocities are for the γ ray of 89.4 keV. The coupling is eQVzz, for the excited level's tabulated quadrupole moment Q of +231 mb (Stone, IAEA, INDC(NDS)-0833, 2021).", "The isomer shift is against Ru metal, from the density at the nucleus by a straight line that is fitted to the measured shifts of 11 sites. Four of those are complex ions, which we calculated in salts of our own choice. We haven't compared this nucleus's calculated couplings with measured ones.", "Spin–orbit coupling is left out, which can move the gradients at and beside Pt. In our tests it moved some heavy elements' by next to nothing, and Bi's in Bi₂Se₃ by over half."], "structure": {"cell": {"a": 3.178, "c": 5.953}, "sites": [["Ti", "2g", 0, 0, 0.2443], ["Ru", "1c", 0.5, 0.5, 0], ["Pt", "1d", 0.5, 0.5, 0.5]], "relaxed_in": "r²SCAN", "starting_structure": "a calculated one from the Alexandria database"}, "values": {"sites": {"Ru": {"isomer_shift_mm_per_s": -0.02, "quadrupole_coupling_mm_per_s": -0.11, "Vzz_1e21_V_per_m2": -1.47, "asymmetry": 0, "Vzz_axis": "along c (towards a neighbouring Pt)"}}}, "ground_state": {"method": "r²SCAN", "program": "dft", "energy_above_hull_meV_per_atom": 103, "magnetic_order": "none"}, "notes_on_the_results": {"notes": ["By Löwdin's projections, Ru's d orbitals hold 7.44 electrons, and dxy + dx²−y² − (dxz + dyz)/2 − dz² is +0.01, with z along the axis of Vzz. These counts move charge from anions to cations, so they compare only between sites with like neighbours, and to about 0.03 electron. A positive imbalance makes Vzz more positive, but uneven p orbitals, which aren't counted, often outweigh it."]}, "run_times": {"this_property": ["r²SCAN single point with electric field gradients (4 atoms, 16,250 k-points): 22 s on 16 vCPUs (Intel Xeon).", "r²SCAN single point with electric field gradients (4 atoms, 6,498 k-points): 40 s on 4 vCPUs (Intel Xeon).", "r²SCAN single point (4 atoms, 3,584 k-points): 37 s on 4 vCPUs (Intel Xeon).", "Together these used 11 vCPU-minutes."]}}